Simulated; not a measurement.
{"formula": "C14H11GdN2O11", "space_group": "P-1", "property": "magnetic ground state among collinear orders", "method": {"name": "r²SCAN+rVV10", "program": "dft", "known_error": "On compounds whose moments are Gd's in our tests, it told rightly whether a magnet has a net moment or is an antiferromagnet in 74 of 88, and gave a net moment to 14 of the 68 antiferromagnets. Its competing phases and elements may have used any of our builds. Put on one zero, their energies agreed within 0.13 meV per atom in nine of ten, but about one magnetic run in fifty ended in another state."}, "notes": ["The moments are spins alone, and a site's is that within a sphere whose radius is about 0.4 of its atom's shortest bond.", "The gap in r²SCAN+rVV10 is typically 20 to 30% too narrow, by our tests."], "caution": "Some of these results are doubtful; see the notes after them.", "values": {"magnetic_order": "antiferromagnetic", "kind_of_order_is_decided_in_this_method": false, "net_moment_μB_per_formula_unit": 0.0, "site_moments_μB": {"Gd": [6.9, -6.9]}, "list_of_orders": [{"order": "spins opposed in all of the Gd–Gd pairs at 3.92 Å, none at 7.28 Å, none at 7.58 Å and all at 7.92 Å", "energy_meV_per_magnetic_atom": -0.4}, {"order": "spins opposed in all of the Gd–Gd pairs at 3.92 Å, all at 7.28 Å, none at 7.58 Å and all at 7.92 Å", "energy_meV_per_magnetic_atom": -0.4}, {"order": "spins opposed in all of the Gd–Gd pairs at 3.92 Å, all at 7.28 Å, none at 7.58 Å and none at 7.92 Å", "energy_meV_per_magnetic_atom": -0.4}, {"order": "spins opposed in all of the Gd–Gd pairs at 3.92 Å, none at 7.28 Å, none at 7.58 Å and none at 7.92 Å", "energy_meV_per_magnetic_atom": -0.4}, {"order": "the ground state's order (spins opposed in all of the Gd–Gd pairs at 3.92 Å, all at 7.28 Å, all at 7.58 Å and all at 7.92 Å)", "energy_meV_per_magnetic_atom": -0.4}, {"order": "parallel spins", "energy_meV_per_magnetic_atom": 0}]}, "structure": {"cell": {"a": 8.966, "b": 9.215, "c": 9.16, "alpha": 85.79, "beta": 90.29, "gamma": 85.33}, "sites": [["N", "2i", 0.123, 0.1668, 0.1643], ["N", "2i", 0.1362, 0.8778, 0.7256], ["H", "2i", 0.0175, 0.6623, 0.5309], ["H", "2i", 0.1318, 0.4013, 0.4108], ["H", "2i", 0.3063, 0.2451, 0.6777], ["H", "2i", 0.312, 0.5049, 0.5393], ["H", "2i", 0.3227, 0.6727, 0.0634], ["H", "2i", 0.3216, 0.585, 0.3331], ["H", "2i", 0.4016, 0.386, 0.4454], ["H", "2i", 0.4173, 0.6467, 0.9272], ["H", "2i", 0.438, 0.0229, 0.5818], ["H", "2i", 0.4598, 0.883, 0.183], ["H", "2i", 0.4918, 0.1443, 0.1], ["Gd", "2i", 0.0911, 0.6294, 0.8528], ["C", "2i", 0.0577, 0.2676, 0.8263], ["C", "2i", 0.0551, 0.999, 0.7598], ["C", "2i", 0.1027, 0.0278, 0.206], ["C", "2i", 0.1198, 0.1336, 0.755], ["C", "2i", 0.221, 0.7782, 0.3031], ["C", "2i", 0.2265, 0.9235, 0.2222], ["C", "2i", 0.259, 0.2076, 0.1325], ["C", "2i", 0.2581, 0.1408, 0.6878], ["C", "2i", 0.2714, 0.3687, 0.0988], ["C", "2i", 0.2709, 0.8854, 0.6662], ["C", "2i", 0.3323, 0.0175, 0.6367], ["C", "2i", 0.3516, 0.7425, 0.6306], ["C", "2i", 0.3656, 0.9644, 0.1764], ["C", "2i", 0.3838, 0.1083, 0.131], ["O", "2i", 0.0345, 0.3708, 0.3817], ["O", "2i", 0.0406, 0.7478, 0.0776], ["O", "2i", 0.1153, 0.3841, 0.7881], ["O", "2i", 0.1347, 0.7587, 0.404], ["O", "2i", 0.1472, 0.4477, 0.0758], ["O", "2i", 0.2928, 0.6269, 0.6768], ["O", "2i", 0.3129, 0.459, 0.4451], ["O", "2i", 0.3229, 0.6788, 0.2632], ["O", "2i", 0.3225, 0.696, 0.9579], ["O", "2i", 0.3965, 0.4152, 0.0968], ["O", "2i", 0.4678, 0.7486, 0.5574]], "relaxed_in": "r²SCAN+rVV10", "starting_structure": "a measured one from the Crystallography Open Database"}, "ground_state": {"method": "r²SCAN+rVV10", "program": "dft", "energy_above_hull_meV_per_atom": 159}, "notes_on_the_results": {"notes": ["By their coarse meshes of k-points, the list's energies can be several meV off.", "The lowest orders that were compared lie within 1 meV per magnetic atom of each other, so in this method the crystal would order only below about 10 K, if at all, unless other pairs of spins couple more strongly.", "The crystal's relaxation moved far from the starting structure.", "Its volume ends 6% smaller than in the measured structure from which it began. The calculation leaves out thermal and zero-point expansion.", "The magnetic order is undecided, since the lowest states are too close to rank with confidence. One of them has a net moment of 7.0 μB per formula unit, and the values are for another. Spins are opposed in all of the Gd–Gd pairs at 3.92 Å. The spins form alternating (1 0 −1) layers, 3.1 to 3.4 Å apart.", "This is the lowest state found from 16 collinear starts. The list's distances and energies, per Gd, are from rougher runs with fewer k-points, on the structure relaxed from parallel spins. With the full k-points, and relaxed only where that promised a gain, this state lies 0.4 meV per Gd below parallel spins. Relaxing this order promised next to no gain, so its structure is the one to which the parallel start relaxed. The list leaves out further states, from −0.4 up."]}}